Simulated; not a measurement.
{"formula": "Mg3HgS4", "space_group": "P-43m", "property": "point defect", "of": {"defect": "S on Hg's site"}, "method": {"name": "HSE06 supercell at one k-point, with the atoms held where r²SCAN left them after a search in PBEsol, and corrected for its size", "program": "VASP 6.6.1, with our DFT code for the band gap and the permittivities, and pydefect 0.10.1 for the correction"}, "notes": ["Only the nearest neighbours are listed, so longer bonds may be left out.", "The remaining notes are on the crystal's structure and ground state.", "The gap in r²SCAN is typically 20 to 30% too narrow, by our tests."], "caution": "Some of these results are doubtful; see the notes after them.", "structure": {"cell": {"a": 5.724}, "sites": [["Mg", "3c", 0, 0.5, 0.5], ["Hg", "1a", 0, 0, 0], ["S", "4e", 0.2587, 0.2587, 0.2587]], "relaxed_in": "r²SCAN", "starting_structure": "a calculated one, made by putting other elements into a structure from the Materials Project or the Crystallography Open Database and relaxing it with the learned potential PET-OMat"}, "values": {"host_band_gap_eV": 2.98, "stable_charges": [3, 2, 1, 0, -1, -2], "transition_levels": [{"charges": "+3/+2", "above_valence_band_eV": 0.17, "below_conduction_band_eV": 2.81}, {"charges": "+2/+1", "above_valence_band_eV": 0.46, "below_conduction_band_eV": 2.52}, {"charges": "+1/0", "above_valence_band_eV": 0.9, "below_conduction_band_eV": 2.08}, {"charges": "0/-1", "above_valence_band_eV": 2.12, "below_conduction_band_eV": 0.86}, {"charges": "-1/-2", "above_valence_band_eV": 2.29, "below_conduction_band_eV": 0.69}]}, "ground_state": {"method": "r²SCAN", "program": "our DFT code", "energy_above_hull_meV_per_atom": 34, "magnetic_order": "none"}, "notes_on_the_results": {"notes": ["Charges from +4 to −2 were calculated, in a supercell of 48 atoms whose images lie 9.9 Å apart. There, at one mean-value k-point, away from Γ, VASP relaxed 28 defect structures with PBEsol, and then, with r²SCAN, the best at each charge that the defect held. A relaxation stops, often at its first step in the second functional, once it is predicted to gain under 4 meV more in the first or 8 meV in the second, and that gain is counted. One that runs out of steps may have up to 50 meV left. The size correction (after Kumagai and Oba) uses a static permittivity of 8.5.", "VASP then ran HSE06 on six of the defect's structures and on the perfect cell, with the atoms held. Those are the states that were stable in r²SCAN or might become so, and the hybrid hasn't tested any other charge. The valence-band top is the perfect cell's highest level, moved by r²SCAN's step from its k-point to the true top, and the gap of 3.0 eV is HSE06's by our DFT code. These values leave out spin–orbit coupling, which narrows the ground state's gap by 0.02 eV.", "As the Fermi level rises through the gap, the defect's charge goes from +3 to +2, then +1, then 0, then −1, then −2. (+3/+2) lies 0.17 eV above the valence-band top and 2.81 eV below the conduction-band bottom. (+2/+1) lies 0.46 eV above the valence-band top and 2.52 eV below the conduction-band bottom. (+1/0) lies 0.90 eV above the valence-band top and 2.08 eV below the conduction-band bottom. (0/−1) lies 2.12 eV above the valence-band top and 0.86 eV below the conduction-band bottom. (−1/−2) lies 2.29 eV above the valence-band top and 0.69 eV below the conduction-band bottom.", "Counting from the valence-band top, the study from r²SCAN's energies, in the same gap, has (+2/+1) at 0.44 eV; (+1/0) at 0.96 eV; (0/−1) at 2.12 eV; (−1/−2) at 2.31 eV.", "At a charge of +3, with one unpaired electron and 72% of the atoms' spin on one S, it has 3 S at 2.09 Å, where Hg had 4 S at 2.57 Å (of which 1 S is now 3.05 Å away). At a charge of +2, it has 4 S at 2.22 to 2.71 Å, where Hg had 4 S at 2.57 Å. At a charge of +1, with one unpaired electron and 88% of the atoms' spin on three S, it has 3 S at 2.19 to 2.64 Å, where Hg had 4 S at 2.57 Å (of which 1 S is now 3.01 Å away), and lies 0.5 Å off the site. At a charge of 0, it has 3 S at 2.34 to 2.46 Å, where Hg had 4 S at 2.57 Å (of which 1 S is now 3.39 Å away), and lies 0.9 Å off the site. At a charge of −1, with one unpaired electron and 58% of the atoms' spin on one S, it has 1 S at 2.11 Å, where Hg had 4 S at 2.57 Å (of which 3 S are now 2.84 to 3.55 Å away), and lies 1.2 Å off the site.", "That near the valence-band top, and at so high a charge, (+3/+2) may not lie in the gap at all, given the error of the correction for the cell's size.", "The charge −1 is stable by only 0.08 eV, which is within this method's error, so it may not be stable at all. In the study in r²SCAN, the last hole at a charge of +3 is bound hardly more deeply, if at all, than one that traps itself in the perfect crystal, which gains 0.22 eV with its self-interaction avoided. So it may belong or pass to the host, and that charge may not be stable. HSE06 often makes so wide a gap too narrow, by a few tenths of an eV or, in the widest, by over 2 eV, so levels may lie further from one edge or both than is given, and one just inside the true gap may be missed.", "Another form of this crystal is 4 meV per atom lower, so this one may be unstable to a distortion that this supercell can't hold."], "on_the_method": {"known_error": "This sort of defect wasn't checked systematically, but donors' levels deeper than 0.1 eV were 0.3 eV from measured ones on average, and anion vacancies' 0.5 eV."}}, "run_times": {"this_property": ["Our DFT code, r²SCAN single point (8 atoms, 54 k-points): 3 s on 4 vCPUs (AMD EPYC 9R45).", "Our DFT code, HSE06 single point with band energies (8 atoms, 54 k-points, bands at 2 k-points): 20 s on 16 vCPUs (AMD EPYC).", "Our DFT code, r²SCAN single point with band energies (8 atoms, 5×5×5 k-mesh, bands at 4 k-points): 5 s on 4 vCPUs (Intel Xeon 6975P-C).", "Our DFT code, r²SCAN DFPT Γ-point phonons, permittivity and Born charges with their ground state (8 atoms, 5×5×5 k-mesh, further k-points of its own for the field's response): 23 s on 16 vCPUs (AMD EPYC).", "pydefect, finite-size charge corrections, 33 runs: 2 to 3 s each on 4 vCPUs, summing to 71 s.", "Its runs, timed or not, include those on the perfect crystal, and the semilocal search for the defect's structures."]}}